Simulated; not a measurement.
{"formula": "Sc2ZrCo", "space_group": "P4/mmm", "property": "plasma frequency and Fermi velocity", "method": {"name": "r²SCAN", "program": "The DFT code and BoltzTraP2 26.3.1", "known_error": "In our tests on 28 metals, its plasma frequencies missed the measured ones by 13% in the median and were mostly too high, most of all in the magnets Fe and FeSn, at 1.7 and 2.6 times the measured."}, "notes": ["BoltzTraP2 interpolated the bands from 144 irreducible k-points. The sums over the Fermi surface are at 300 K, without spin–orbit coupling. The plasma frequency is Drude's, unscreened. All electrons are taken to have one mean free path λ, which isn't calculated. Correlations that make electrons heavier are left out.", "These are the figures of the magnetic order that is given, and can change much with that order.", "The remaining notes are on the crystal's structure and ground state.", "r²SCAN puts the magnetic metals Cr, Fe and Co too low in energy beside many of their compounds, so one that has been made can seem unstable, most of all where that element is among its competing phases.", "r²SCAN can give a metal moments that are too large, or that the real one lacks, and can choose the wrong order."], "structure": {"cell": {"a": 3.199, "c": 7.714}, "sites": [["Sc", "2g", 0, 0, 0.3029], ["Zr", "1c", 0.5, 0.5, 0], ["Co", "1d", 0.5, 0.5, 0.5]], "relaxed_in": "r²SCAN", "starting_structure": "a calculated one from the Alexandria database"}, "values": {"plasma_frequency_eV": 2.89, "rms_fermi_velocity_1e5_m_per_s": 3.09, "resistivity_times_mean_free_path_1e-16_ohm_m2": 19.9, "lowest_plasma_frequency_eV": 1.82, "highest_plasma_frequency_eV": 3.3, "resistivity_times_mean_free_path_along_best_axis_1e-16_ohm_m2": 15.9, "resistivity_times_mean_free_path_along_worst_axis_1e-16_ohm_m2": 40.1}, "ground_state": {"method": "r²SCAN", "program": "dft", "energy_above_hull_meV_per_atom": 52, "magnetic_order": "antiferromagnetic"}, "notes_on_the_results": {"notes": ["The plasma frequency is 3.30 eV in the ab plane and 1.82 along c, with a root mean square of 2.89. On their own k-mesh, these sums have 0.66 states per eV and atom at the Fermi level.", "The resistivity times λ is 15.9 × 10⁻¹⁶ Ω m² in the ab plane and 40.1 along c, with a harmonic mean of 19.9."]}, "run_times": {"this_property": ["r²SCAN single point with band energies, 3 runs (8 atoms, 576 k-points, spin-polarised): from 26 s (bands at 63 k-points) to 55 s (bands at 320 k-points) on 16 vCPUs (Intel Xeon), summing to 1.9 min.", "BoltzTraP2, band interpolation and Boltzmann transport, 2 runs (8 atoms, 12 bands): 4 s (63 irreducible k-points) and 4 s (144 irreducible k-points) on 4 vCPUs (AMD EPYC).", "Together these used 31 vCPU-minutes."]}}